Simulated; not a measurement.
{"formula": "Fe5Zn2B2", "space_group": "Cmce", "property": "band gap", "method": {"name": "HSE06, without phonons or spin–orbit coupling", "program": "dft", "known_error": "In our tests HSE06 closed several narrow gaps, of up to 0.3 eV, and an optical one of 0.75 eV. A zero can also be false where the real crystal has a lower symmetry."}, "notes": ["The remaining notes are on the crystal's structure and ground state.", "r²SCAN puts the magnetic metals Cr, Fe and Co too low in energy beside many of their compounds, so one that has been made can seem unstable, most of all where that element is among its competing phases.", "r²SCAN can give a metal moments that are too large, or that the real one lacks, and can choose the wrong order."], "structure": {"cell": {"a": 12.922, "b": 5.535, "c": 5.404}, "sites": [["Fe", "4a", 0, 0, 0], ["Fe", "16g", 0.106, 0.1776, 0.3224], ["Zn", "8d", 0.2301, 0, 0], ["B", "8f", 0, 0.1162, 0.6147]], "relaxed_in": "r²SCAN", "starting_structure": "a calculated one from the Alexandria database"}, "values": {"band_gap_eV": 0.0}, "ground_state": {"method": "r²SCAN", "program": "dft", "energy_above_hull_meV_per_atom": 121, "band_gap_eV": 0.0, "magnetic_order": "ferromagnetic"}, "notes_on_the_results": {"notes": ["Neither spin has a gap at the Fermi level in HSE06."]}, "run_times": {"this_property": ["HSE06 single point with band energies (18 atoms, 90 k-points, bands at 16 k-points, spin-polarised): 2.6 min on 16 vCPUs (Intel Xeon).", "HSE06 single point (18 atoms, 90 k-points, spin-polarised): 4.3 min on 16 vCPUs (Intel Xeon).", "Together these used 1.8 vCPU-hours."]}}